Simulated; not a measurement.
{"formula": "CaAuZn2", "space_group": "Cmcm", "property": "optical response and colour of a metal", "method": {"name": "r²SCAN", "program": "dft", "known_error": "In our tests on 21 metals, its reflectance near 633 nm missed the measured one by 4 percentage points in the median, but by 19 to 28 in copper, TiN and AuAl₂, and in an earlier test by 38 in VN."}, "notes": ["The spectrum is that of independent particles, without local fields or spin–orbit coupling. The free electrons' damping isn't calculated, but taken as 0.1 eV. The transitions between bands are smeared by 0.1 eV, and their lifetimes, which would smooth peaks and dips, are left out.", "A reflectance is a flat surface's at normal incidence, and the colour is that of its mirror reflection in daylight. They and ε are means over polarisations. The film is free-standing and has that mean ε, and the sunlight is AM1.5G. The sphere is far smaller than the wavelength, and a value for a range is a mean over photon energy.", "r²SCAN puts the filled d bands of Au too high, so any transitions from them begin too low, in a true metal by some tenths of an eV.", "The lowest plasmon is taken as the first energy at which ε₁ rises through zero with an ε₂ under 2, or under 5 if that zero is sharp. The strongest peak of energy loss can lie far higher. Over 8 eV ε₁ often grazes zero, so the plasmon can be many eV wide, and another zero could have counted. Its energy hasn't been tested against measurement."], "structure": {"cell": {"a": 4.26, "b": 16.166, "c": 9.39}, "sites": [["Ca", "4a", 0, 0, 0], ["Ca", "4c", 0, 0.1958, 0.25], ["Au", "8f", 0, 0.3535, 0.5243], ["Zn", "4c", 0, 0.3979, 0.25], ["Zn", "4c", 0, 0.5533, 0.25], ["Zn", "8f", 0, 0.1902, 0.6133]], "relaxed_in": "r²SCAN", "starting_structure": "a calculated one from the Alexandria database"}, "values": {"unscreened_plasma_energy_of_free_electrons_eV": 4.41, "least_unscreened_plasma_energy_over_polarisations_eV": 3.09, "polarisation_of_plasmon_and_onset": "along a", "lowest_plasmon_eV": 11.11, "interband_onset_eV": null, "reflectance_percent": {"450 nm": 72, "550 nm": 76, "633 nm": 75, "650 nm": 75}, "permittivity_at_633_nm": {"ε1": -16, "ε2": 14}, "interband_ε2": {"0.5 eV": 134, "0.75 eV": 65, "1 eV": 50, "1.25 eV": 36, "1.5 eV": 23, "2 eV": 13, "3 eV": 4.8, "5 eV": 4.6}, "plasmonic_quality_−ε1/ε2_at_633_nm": 1.2, "colour_CIELAB": {"L*": 90, "a*": -2, "b*": 3, "C*": 4}, "sunlight_absorbed_by_an_opaque_piece_percent": 24, "daylight_through_a_10_nm_film_percent": 31, "width_of_hyperbolic_range_eV": 0.0, "absorption_of_a_small_sphere_in_water_um2_per_um3": {"400 to 700 nm": 24, "700 to 1350 nm": 3.0}, "mean_interband_ε2_from_800_to_2500_nm": 55}, "ground_state": {"method": "r²SCAN", "program": "dft", "energy_above_hull_meV_per_atom": 50, "magnetic_order": "none"}, "notes_on_the_results": {"notes": ["The free electrons' plasma energy is 4.41 eV (5.2 along a, 3.1 along b and 4.6 along c). The plasmon is given for light polarised along a, where the crystal conducts best. That polarisation's ε₁ first rises through zero at 4.81 eV, but with an ε₂ of 4.0 that is too damped to count as a plasmon. With such a loss a zero counts only if its width is under a fifth of its energy, and this one's width is more than that energy. The lowest zero that is sharp, or has little loss, is the plasmon at 11.11 eV.", "Up to 8 eV, the mean ε₂ of the transitions between bands has a local peak of 4.8 at 5.2 eV. For light polarised along a, the ε₂ of the transitions between bands is already over 1 at 0.3 eV, the lowest energy that is looked at, so no onset is given. A clear window, in which it stays under 1 just above the plasmon, is looked for only where the plasmon lies under 5 eV.", "At 633 nm, by axis, ε is −16 + 16i along a, −13 + 15i along b and −20 + 11i along c. Depending on the polarisation, it reflects 73% along a, 70% along b and 81% along c, a contrast of 10 points by the unrounded values.", "Between 0.5 and 5 eV, a small sphere of it in water absorbs with its most prominent peak at 3.70 eV, where its cross-section for each volume is 95 μm² per μm³ and ε is −2.7 + 3.1i for the polarisation that absorbs most. The sphere's plasmon needs ε₁ near −3.5 and a small ε₂.", "From 4.58 eV to 5.09 eV, ε₁ is negative for one polarisation and positive for another. But to count as hyperbolic it has to be larger in size than ε₂ in both, and no such range is 0.05 eV wide. Within that stretch it comes nearest at 4.80 eV, where ε is −0.02 + 4.0i along a, 0.72 + 4.3i along b and −1.5 + 4.0i along c."]}, "run_times": {"this_property": ["r²SCAN single point with independent-particle optics (16 atoms, 240 k-points, 120-point k-mesh for the optics, 223 bands, k·p interpolation between the k-points): 1.9 min on 16 vCPUs (Intel Xeon)."]}}